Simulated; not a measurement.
{"formula": "Sc2Pt3Sn", "space_group": "P-3m1", "property": "plasma frequency and Fermi velocity", "method": {"name": "r²SCAN", "program": "The DFT code and BoltzTraP2 26.3.1", "known_error": "In our tests on 28 metals, its plasma frequencies missed the measured ones by 13% in the median and were mostly too high, most of all in the magnets Fe and FeSn, at 1.7 and 2.6 times the measured."}, "notes": ["BoltzTraP2 interpolated the bands from 1791 irreducible k-points. The sums over the Fermi surface are at 300 K, without spin–orbit coupling. The plasma frequency is Drude's, unscreened. All electrons are taken to have one mean free path λ, which isn't calculated. Correlations that make electrons heavier are left out."], "values": {"plasma_frequency_eV": 3.73, "rms_fermi_velocity_1e5_m_per_s": 4.54, "resistivity_times_mean_free_path_1e-16_ohm_m2": 17.2, "lowest_plasma_frequency_eV": 3.64, "highest_plasma_frequency_eV": 3.77, "resistivity_times_mean_free_path_along_best_axis_1e-16_ohm_m2": 16.9, "resistivity_times_mean_free_path_along_worst_axis_1e-16_ohm_m2": 17.7}, "structure": {"cell": {"a": 4.625, "c": 11.538}, "sites": [["Sc", "1a", 0, 0, 0], ["Sc", "1b", 0, 0, 0.5], ["Sc", "2d", "1/3", "2/3", 0.1713], ["Pt", "2c", 0, 0, 0.2418], ["Pt", "2d", "1/3", "2/3", 0.4286], ["Pt", "2d", "1/3", "2/3", 0.9302], ["Sn", "2d", "1/3", "2/3", 0.6699]], "relaxed_in": "r²SCAN", "starting_structure": "a calculated one from the Alexandria database"}, "ground_state": {"method": "r²SCAN", "program": "dft", "energy_above_hull_meV_per_atom": 91, "magnetic_order": "none"}, "notes_on_the_results": {"notes": ["The plasma frequency is 3.77 eV in the ab plane and 3.64 along c, with a root mean square of 3.73. On their own k-mesh, these sums have 0.46 states per eV and atom at the Fermi level.", "The resistivity times λ is 16.9 × 10⁻¹⁶ Ω m² in the ab plane and 17.7 along c, with a harmonic mean of 17.2."]}, "run_times": {"this_property": ["r²SCAN single point with band energies (12 atoms, 243 k-points, bands at 50 k-points): 55 s on 4 vCPUs (Intel Xeon).", "r²SCAN single point with band energies, 9 runs (12 atoms, 243 k-points): from 11 s (bands at 119 k-points) to 76 s (bands at 896 k-points) on 16 vCPUs, summing to 4.3 min.", "BoltzTraP2, band interpolation and Boltzmann transport, 5 runs (12 atoms, 6 bands): from 3 s (50 irreducible k-points) to 20 s (1,791 irreducible k-points) on 4 vCPUs, summing to 38 s.", "Together these used 74 vCPU-minutes."]}}